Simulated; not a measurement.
{"formula": "Ag2SiSe3", "space_group": "Cmc2_1", "property": "Seebeck coefficient against doping and temperature", "of": {"carriers": "electrons"}, "method": {"name": "Boltzmann equation at a constant relaxation time, on r²SCAN's bands with spin–orbit coupling and without rVV10", "program": "The DFT code and BoltzTraP2 26.3.1", "known_error": "In our tests on 18 doped crystals with gaps under 1 eV in r²SCAN, it missed 76 measured coefficients by 24 μV/K in the median, and nine in ten by under 100."}, "notes": ["BoltzTraP2 interpolated the bands from 214 k-points that symmetry leaves distinct, and misses further points near the edges by about 1 meV.", "Each mass is that of one parabolic band with as many electrons and the same conductivity or Seebeck coefficient. Those are of the electrons alone, and count the undoped crystal's own among them.", "The values without an axis are for grains of all orientations side by side.", "While one sign of carrier conducts, the coefficient depends on how the relaxation time changes with energy, and not on its length. The second set of values has scattering in proportion to the density of states, which in doped crystals missed measurements by more, nearly always falling short, and sometimes had the wrong sign.", "The highest power factor is sought among the dopings of 10¹⁷ to 10²¹ per cm³ that give the coefficient the carriers' own sign, and leave the Fermi level within 0.5 eV of the gap.", "Doping only moves the Fermi level in the static crystal's bands, which is crude at 10²¹ per cm³. Phonon drag and polarons are left out, and whether the crystal can be so doped or so heated isn't calculated.", "The remaining notes are on the crystal's structure and ground state.", "r²SCAN+rVV10 puts Cu's and Ag's filled d levels too high, so such a compound's gap is typically 0.6 to 1.1 eV too narrow, and can close."], "caution": "Some of these results are doubtful; see the notes after them.", "structure": {"cell": {"a": 11.922, "b": 7.333, "c": 6.635}, "sites": [["Ag", "8b", 0.1435, 0.1347, 0], ["Si", "4a", 0, 0.3433, 0.4625], ["Se", "4a", 0, 0.3645, 0.8232], ["Se", "8b", 0.1601, 0.2025, 0.3851]], "relaxed_in": "r²SCAN+rVV10", "starting_structure": "a calculated one, made by putting other elements into a structure from the Materials Project or the Crystallography Open Database and relaxing it with the learned potential PET-OMat"}, "values": {"net_doping_per_cm3": [1e+18, 1e+19, 1e+20, 1e+21], "seebeck_coefficient_microvolt_per_K": {"300 K": [-264, -101, -28, null], "600 K": [-356, -173, -56, null], "900 K": [-411, -227, -89, null]}, "seebeck_coefficient_with_scattering_by_density_of_states_microvolt_per_K": {"300 K": [-211, -62, -3, null], "600 K": [-297, -118, -8, null], "900 K": [-349, -162, -21, null]}, "seebeck_coefficient_by_axis_microvolt_per_K": {"a": {"300 K": [-263, -100, -25, null], "600 K": [-354, -170, -50, null], "900 K": [-400, -221, -82, null]}, "b": {"300 K": [-264, -102, -27, null], "600 K": [-356, -173, -54, null], "900 K": [-411, -225, -85, null]}, "c": {"300 K": [-264, -102, -30, null], "600 K": [-358, -175, -60, null], "900 K": [-416, -230, -95, null]}}, "conductivity_over_relaxation_time_1e18_per_ohm_m_s": {"300 K": [0.17, 1.6, 11, null], "600 K": [0.15, 1.4, 10, null], "900 K": [0.14, 1.3, 9.2, null]}, "conductivity_over_relaxation_time_by_axis_1e18_per_ohm_m_s": {"a": {"300 K": [0.12, 1.1, 6.9, null], "600 K": [0.11, 1.0, 6.6, null], "900 K": [0.095, 0.89, 5.9, null]}, "b": {"300 K": [0.14, 1.3, 8.6, null], "600 K": [0.12, 1.2, 8.2, null], "900 K": [0.11, 1.1, 7.4, null]}, "c": {"300 K": [0.25, 2.3, 17, null], "600 K": [0.23, 2.1, 16, null], "900 K": [0.21, 1.9, 14, null]}}, "undoped_seebeck_coefficient_microvolt_per_K": {"600 K": -524, "900 K": -354}, "undoped_seebeck_coefficient_with_scattering_by_density_of_states_microvolt_per_K": {"600 K": -781, "900 K": -522}, "undoped_seebeck_coefficient_by_axis_microvolt_per_K": {"a": {"600 K": -134, "900 K": -82}, "b": {"600 K": -665, "900 K": -435}, "c": {"600 K": -719, "900 K": -491}}, "undoped_conductivity_over_relaxation_time_1e18_per_ohm_m_s": {"600 K": 0.0005, "900 K": 0.018}, "undoped_conductivity_over_relaxation_time_by_axis_1e18_per_ohm_m_s": {"a": {"600 K": 0.00046, "900 K": 0.016}, "b": {"600 K": 0.00037, "900 K": 0.014}, "c": {"600 K": 0.00066, "900 K": 0.024}}, "undoped_carriers_of_each_sign_per_cm3": {"600 K": 2700000000000000.0, "900 K": 1.1e+17}, "fermi_level_above_the_conduction_band_bottom_eV": {"300 K": [-0.01, 0.09, 0.37, null], "600 K": [-0.08, 0.06, 0.35, null], "900 K": [-0.18, 0.02, 0.32, null]}, "conductivity_mass_in_electron_masses": {"300 K": [0.17, 0.18, 0.26, null], "600 K": [0.18, 0.2, 0.27, null], "900 K": [0.21, 0.22, 0.31, null]}, "seebeck_mass_in_electron_masses": {"300 K": [0.16, 0.17, 0.2, null], "600 K": [0.17, 0.18, 0.21, null], "900 K": [0.18, 0.19, 0.23, null]}, "highest_power_factor_over_relaxation_time_1e10_W_per_m_K2_s": {"300 K": 1.7, "600 K": 4.5, "900 K": 8.0}, "doping_at_that_power_factor_per_cm3": {"300 K": 5e+18, "600 K": 2e+19, "900 K": 4e+19}, "seebeck_coefficient_at_that_power_factor_microvolt_per_K": {"300 K": -138, "600 K": -135, "900 K": -137}, "gap_of_these_bands_eV": 0.93}, "ground_state": {"method": "r²SCAN+rVV10", "program": "dft", "energy_above_hull_meV_per_atom": 40, "magnetic_order": "none"}, "notes_on_the_results": {"notes": ["The bands have a gap of 0.93 eV, against a gap of 0.95 eV without spin–orbit coupling.", "Within 0.3 eV of their bottom, the conduction bands have minima at Γ (one valley).", "The undoped values hang on the gap, and the coefficient above all on the assumption that electrons and holes have the same relaxation time. At 600 K they hold only for a perfect crystal, since a real one's defects can outnumber so few carriers. At 300 K the gap is too wide for the sums to give them.", "A null Seebeck coefficient at one doping is where the Fermi level would lie over 0.5 eV beyond the gap, which wasn't calculated.", "The remaining notes are on the crystal's structure and ground state.", "Another structure of this formula, one built by analogy with a form of Ag₂SiS₃, in space group P2_1/c, lies 18 meV per atom below the crystal."]}, "run_times": {"this_property": ["r²SCAN single point, 2 runs (12 atoms): 15 s (36 k-points) and 65 s (150 k-points) on 4 vCPUs (AMD EPYC).", "r²SCAN single point with band energies (12 atoms, 96 k-points, bands at 93 k-points): 32 s on 16 vCPUs (AMD EPYC).", "r²SCAN single point with band energies (12 atoms, 96 k-points, bands at 8 k-points): 27 s on 4 vCPUs (AMD EPYC).", "r²SCAN+SOC single point with band energies, 4 runs (12 atoms, 72 k-points): from 22 s (bands at 18 k-points) to 87 s (bands at 108 k-points) on 16 vCPUs (AMD EPYC), summing to 3.4 min.", "BoltzTraP2, band interpolation and Boltzmann transport (12 atoms, 14 bands, 214 irreducible k-points): 13 s on 4 vCPUs (AMD EPYC).", "BoltzTraP2, band interpolation and search for valleys (12 atoms, 14 bands, 214 irreducible k-points): 8 s on 4 vCPUs (AMD EPYC).", "Together these used 72 vCPU-minutes."]}}